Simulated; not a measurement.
{"formula": "C10H7F3N2O2", "space_group": "P2_1", "property": "electric field gradients and quadrupole couplings", "method": {"name": "r²SCAN+rVV10", "program": "dft", "known_error": "In our tests on 74 crystals, 83 quadrupole couplings of various elements lay typically 10% from the measured ones, and within 25% four times in five, though small ones can be far off."}, "notes": ["The gradients are for atoms at rest. Vzz is the tensor's principal value of largest size. A coupling is the size of eQVzz/h, for the isotope's tabulated quadrupole moment Q (Stone, IAEA, INDC(NDS)-0833, 2021). A site's number counts its element's sites in the structure's order.", "Our tests had no ²H, and no ¹⁴N in a molecule. Where water or a CH₃, NH₃ or NH₄ group turns, a measured coupling is an average, and can be far smaller.", "The remaining notes are on the crystal's structure and ground state.", "In a crystal of molecules, the gap in r²SCAN+rVV10 was typically 35 to 45% narrower than by G₀W₀ in our tests."], "structure": {"cell": {"a": 7.837, "b": 6.558, "c": 9.986, "beta": 94.39}, "sites": [["C", "2a", 0.0627, 0, 0.3384], ["C", "2a", 0.2275, 0.8293, 0.0632], ["C", "2a", 0.2406, 0.8631, 0.9272], ["C", "2a", 0.2482, 0.947, 0.3052], ["C", "2a", 0.2659, 0.9852, 0.1556], ["C", "2a", 0.2914, 0.0528, 0.8824], ["C", "2a", 0.2738, 0.7306, 0.3355], ["C", "2a", 0.3153, 0.1762, 0.1107], ["C", "2a", 0.3279, 0.209, 0.9742], ["C", "2a", 0.3673, 0.0785, 0.3998], ["H", "2a", 0.2125, 0.741, 0.8562], ["H", "2a", 0.1878, 0.6807, 0.097], ["H", "2a", 0.3026, 0.0788, 0.7764], ["H", "2a", 0.3437, 0.3002, 0.1806], ["H", "2a", 0.3677, 0.3573, 0.9399], ["H", "2a", 0.3306, 0.2383, 0.395], ["H", "2a", 0.3708, 0.0227, 0.5029], ["O", "2a", 0.3706, 0.7237, 0.6403], ["O", "2a", 0.3963, 0.3965, 0.661], ["N", "2a", 0.291, 0.5592, 0.3573], ["N", "2a", 0.452, 0.5654, 0.6379], ["F", "2a", 0.0501, 0.388, 0.7364], ["F", "2a", 0.0302, 0.1966, 0.3135], ["F", "2a", 0.0401, 0.9644, 0.468]], "relaxed_in": "r²SCAN+rVV10", "starting_structure": "a measured one from the Crystallography Open Database"}, "values": {"sites": {"C1": {"Vzz_1e21_V_per_m2": -3.38, "asymmetry": 0.02}, "C2": {"Vzz_1e21_V_per_m2": 2.82, "asymmetry": 0.24}, "C3": {"Vzz_1e21_V_per_m2": 3.21, "asymmetry": 0.05}, "C4": {"Vzz_1e21_V_per_m2": 1.34, "asymmetry": 0.67}, "C5": {"Vzz_1e21_V_per_m2": -2.26, "asymmetry": 0.2}, "C6": {"Vzz_1e21_V_per_m2": 3.32, "asymmetry": 0.05}, "C7": {"Vzz_1e21_V_per_m2": -3.41, "asymmetry": 0.04}, "C8": {"Vzz_1e21_V_per_m2": 2.8, "asymmetry": 0.19}, "C9": {"Vzz_1e21_V_per_m2": 3.11, "asymmetry": 0.12}, "C10": {"Vzz_1e21_V_per_m2": 3.83, "asymmetry": 0.73}, "H1": {"Vzz_1e21_V_per_m2": 2.89, "asymmetry": 0.05, "isotope": "2H", "quadrupole_coupling_size_MHz": 0.199, "highest_NQR_line_MHz": 0.152}, "H2": {"Vzz_1e21_V_per_m2": 2.84, "asymmetry": 0.08, "isotope": "2H", "quadrupole_coupling_size_MHz": 0.196, "highest_NQR_line_MHz": 0.151}, "H3": {"Vzz_1e21_V_per_m2": 2.9, "asymmetry": 0.05, "isotope": "2H", "quadrupole_coupling_size_MHz": 0.201, "highest_NQR_line_MHz": 0.153}, "H4": {"Vzz_1e21_V_per_m2": 2.81, "asymmetry": 0.09, "isotope": "2H", "quadrupole_coupling_size_MHz": 0.194, "highest_NQR_line_MHz": 0.15}, "H5": {"Vzz_1e21_V_per_m2": 2.87, "asymmetry": 0.06, "isotope": "2H", "quadrupole_coupling_size_MHz": 0.198, "highest_NQR_line_MHz": 0.152}, "H6": {"Vzz_1e21_V_per_m2": 2.48, "asymmetry": 0.07, "isotope": "2H", "quadrupole_coupling_size_MHz": 0.172, "highest_NQR_line_MHz": 0.132}, "H7": {"Vzz_1e21_V_per_m2": 2.61, "asymmetry": 0.07, "isotope": "2H", "quadrupole_coupling_size_MHz": 0.18, "highest_NQR_line_MHz": 0.138}, "O1": {"Vzz_1e21_V_per_m2": -22.8, "asymmetry": 0.55, "isotope": "17O", "quadrupole_coupling_size_MHz": 14.1, "highest_NQR_line_MHz": 4.02}, "O2": {"Vzz_1e21_V_per_m2": -22.5, "asymmetry": 0.56, "isotope": "17O", "quadrupole_coupling_size_MHz": 13.9, "highest_NQR_line_MHz": 3.96}, "N1": {"Vzz_1e21_V_per_m2": -8.05, "asymmetry": 0.01, "Vzz_axis": "towards a neighbouring C", "isotope": "14N", "quadrupole_coupling_size_MHz": 3.98, "highest_NQR_line_MHz": 2.99}, "N2": {"Vzz_1e21_V_per_m2": -2.63, "asymmetry": 0.06, "Vzz_axis": "at 62° to its shortest bond (to O)", "isotope": "14N", "quadrupole_coupling_size_MHz": 1.3, "highest_NQR_line_MHz": 0.995}, "F1": {"Vzz_1e21_V_per_m2": 27.5, "asymmetry": 0.04}, "F2": {"Vzz_1e21_V_per_m2": 27.5, "asymmetry": 0.01}, "F3": {"Vzz_1e21_V_per_m2": 27.4, "asymmetry": 0.02}}}, "ground_state": {"method": "r²SCAN+rVV10", "program": "dft", "energy_above_hull_meV_per_atom": 446, "magnetic_order": "none"}, "notes_on_the_results": {"notes": ["By Löwdin's projections, N1's p orbital along the axis of Vzz holds 1.49 electrons, and the two across it 1.10 each on average; N2's p orbital along the axis of Vzz holds 1.13 electrons, and the two across it 1.05 each on average. These counts move charge from anions to cations, so they compare only between sites with like neighbours, and to about 0.03 electron. In our tests such counts followed large changes of a gradient, but not always those of about 10%.", "The remaining notes are on the crystal's structure and ground state.", "Its volume ends 9% smaller than in the measured structure from which it began. The calculation leaves out thermal and zero-point expansion."]}, "run_times": {"this_property": ["r²SCAN+rVV10 single point with electric field gradients (48 atoms, 72 k-points): 30 s on 16 vCPUs (Intel Xeon).", "r²SCAN+rVV10 single point (48 atoms, 72 k-points): 44 s on 16 vCPUs (Intel Xeon).", "Together these used 20 vCPU-minutes."]}}